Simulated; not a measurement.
{"step": "MoO(NH)(OH)Cl* → MoO(NH)Cl* + OH*", "face": "β-Mo₂N(001)", "about": "Part of a network of reactions for the thermal atomic layer deposition of Mo2N on itself. The slab was cut from the crystal at rev-vdW-DF2's lattice (a = 4.244, c = 7.987 Å), and is 10.3 Å thick, with its lowest 67% of atoms held and Mo and N outermost. In rev-vdW-DF2 it had the lowest surface energy of 12 endings with the film's own formula, of 8 low-index faces that aren't polar, each in its smallest cell. In rev-vdW-DF2's tests of this slab with Cl, CO and an adatom, a finer k-mesh than the energies' moved an energy of adsorption by up to 0.03 eV (1.3%), a wider cell (where the site was the same) by 0.01 eV (0.4%), and more held layers by 0.01 eV (0.6%), where the percentages are of those energies' mean size. In rev-vdW-DF2 3.5% of the bulk crystal's phonon modes are imaginary, down to 125i cm⁻¹, so it may distort, though this slab didn't. By that functional's static energies this ending would take up more N wherever the film is stable, so a lone fragment here binds to a face that would probably be partly covered. Vibrations are taken on a rigid slab, so by the reduced mass the stretch of a bond to one of its N, other than H's, can be a quarter or more too low. The film is taken to be this form of the crystal, though it may grow in another, or be amorphous.", "method": "Plane-wave PAW DFT in our DFT code. rev-vdW-DF2 made the structures and vibrations, from starts that learned potentials proposed, and r²SCAN+rVV10, optB88-vdW and RPBE are single points on those structures. optB88-vdW is close kin to rev-vdW-DF2, so their agreement shows little, and RPBE has no dispersion, so it binds large fragments too weakly. A star marks what is adsorbed. Each fragment is alone in its cell on a clean face, where a film that grows is crowded and rough. Energies are electronic, with no zero-point energy unless they say so. The slab is Mo72N36, with its lowest 72 atoms held, in a cell of 1.08 nm² by 27.5 Å, with a dipole correction. Its k-mesh is 2×2 shifted for structures and 3×3 shifted for energies, which are extrapolated from a Gaussian smearing of 0.2 eV. Each energy had a search for lower electronic states. rev-vdW-DF2's also tested for a magnet, and the other methods have spin only where it found one. Wavenumbers are with the slab held still, so by the reduced mass the stretch of a bond to one of its atoms is too low, by up to about half where that atom is much the lighter. Reactants and products are each at their lowest found, and apart, from runs that aren't among those timed here. Atoms count as bonded within 1.22 times the sum of their covalent radii plus 0.1 Å, and hollows of different stacking aren't told apart.", "search": "The learned potential PET-MAD began 18 scans and 40 guesses with the bonds half made, and refined the lowest, which it also tried at 24 other places. Another learned potential climbed from 32 copies of the lowest tops. DFT tried 3 of the lowest paths, and a lower one may exist. Moves between sites and conformers are taken to be faster than the step. One calculator jumped between all these structures, which is the likely cause of any warning on its trajectory's energy.", "known_errors": ["Against 15 barriers of small molecules on Ru, Rh, Ir and NiAl, derived from measurements (three are those of functionals that match molecular beams, one of them RPBE), the mean absolute error was 0.41 eV (46% of the mean size) in rev-vdW-DF2, 0.50 (55%) in r²SCAN+rVV10, 0.35 (39%) in optB88-vdW and 0.16 (18%) in RPBE. On average rev-vdW-DF2 put the 7 from the gas 0.56 eV (77%) too low, the 5 splittings on the surface 0.29 eV (31%) too low and the 3 recombinations 0.28 eV (22%) too high. In rev-vdW-DF2, 29 differences between them of over 0.2 eV (0.87 on average) were 58% off, and 86% had the right sign. So rev-vdW-DF2 missed our pass mark (0.2 eV and 25%, with differences under 50% off and 85% right in sign). RPBE met it. Trends between faces are barely tested. No measured case had a halogen, a precursor or a large ligand, or was on Mo or a silicide.", "In all 26 whole reactions that were checked against tabulated enthalpies (of metal halides, carbonyls and RuO₄), all four methods put the way from the gaseous precursor to the film too far uphill, by a mean 1.6 to 1.9 eV a molecule (47% to 57% of the mean size). Their spread doesn't show this error, and how it's shared among the steps is unknown.", "A random 162 steps were searched again on PET-MAD alone, about three times as hard and from another seed. In rev-vdW-DF2 its top was over 0.1 eV lower (about 14% of a typical barrier) in 24, and that much higher in 11. Only 10 of the lower ones were converged saddles that lead to the products, and those were at most 0.5 eV lower.", "As a test of the program alone, VASP made r²SCAN+rVV10 single points on the same structures for 1099 steps of smaller fragments without spin. Its barriers differed from our DFT code's by a mean 0.004 eV (0.6% of their mean size), and by at most 0.03."], "outcome": "The top is a saddle that was converged on DFT's forces, with a negative curvature along its mode. DFT relaxations from its two sides gave the structures before and after it. Those could stop at 0.05 eV/Å, so either may be a shelf and no true minimum.", "top_above_the_reactants_eV": {"rev-vdW-DF2": 0.97, "r²SCAN+rVV10": 1.03, "optB88-vdW": 0.95, "RPBE": 0.92, "range": "0.11 eV, 11% of their mean size (0.08 eV without RPBE)"}, "reaction_energy_eV": {"rev-vdW-DF2": 0.88, "r²SCAN+rVV10": 0.99, "optB88-vdW": 0.87, "RPBE": 0.84, "range": "0.15 eV, 17% of their mean size (0.12 eV without RPBE)", "signs": "agree"}, "rates": {"about": "By transition-state theory, at kT/h over the highest in free energy of the top and the two sides, with no tunnelling, diffusion or count of equivalent paths. Where two fragments meet, a constant is per site, and is to be multiplied by both coverages. The adsorbate's atoms vibrate harmonically on a rigid slab, with imaginary modes and those under 50 cm⁻¹ raised to that, which understates the entropy of what is loosely bound.", "°C": [200, 300, 400], "forward": {"rev-vdW-DF2_zero_point_change_to_the_top_eV": -0.04, "rev-vdW-DF2_prefactor_over_the_top_at_300_°C_per_s": "1.1e+13", "log10_rate_constant_per_s": {"rev-vdW-DF2": [3.0, 4.8, 6.1], "r²SCAN+rVV10": [2.4, 4.3, 5.7], "optB88-vdW": [3.3, 5.0, 6.2], "RPBE": [3.6, 5.3, 6.5], "range": [1.2, 1.0, 0.8], "range_without_RPBE": [0.9, 0.7, 0.5]}}, "backward": {"rev-vdW-DF2_zero_point_change_to_the_top_eV": -0.01, "rev-vdW-DF2_prefactor_over_the_top_at_300_°C_per_s": "4.1e+12", "log10_rate_constant_per_s": {"rev-vdW-DF2": [11.7, 11.9, 12.0], "r²SCAN+rVV10": [12.4, 12.4, 12.5], "optB88-vdW": [11.9, 12.0, 12.1], "RPBE": [11.8, 12.0, 12.1], "range": [0.7, 0.5, 0.5], "range_without_RPBE": [0.7, 0.5, 0.5]}}}, "in_rev-vdW-DF2": {"apart": {"MoO(NH)(OH)Cl*": "Mo to 4 Mo; Cl to 1 Mo; N to 1 Mo; O to 1 Mo (×2)", "MoO(NH)Cl*": "Mo to 4 Mo; Cl to 1 Mo; N to 1 Mo; O to 1 Mo", "OH*": "O to 2 Mo"}, "along_the_path": {"before": {"eV_against_the_top_on_the_structures_mesh": -0.98, "parting_Mo1–O5_Å": 2.1, "bonded": "Mo to 4 Mo; Cl to 1 Mo; N to 1 Mo; O to 1 Mo (×2)"}, "top": {"eV_against_the_top_on_the_structures_mesh": 0.0, "parting_Mo1–O5_Å": 3.13, "bonded": "Mo to 4 Mo; Cl to 1 Mo; N to 1 Mo; O to 1 Mo (×2)"}, "after": {"eV_against_the_top_on_the_structures_mesh": -0.12, "parting_Mo1–O5_Å": 3.71, "bonded": "Mo to 4 Mo; Cl to 1 Mo; N to 1 Mo; O to 2 Mo; O to 1 Mo"}}, "at_the_top": {"bonds_to_the_slab_Å": {"Mo1–Mo(s)": [2.71, 2.79, 2.91, 3.04], "Cl2–Mo(s)": [2.55], "N3–Mo(s)": [2.02], "O5–Mo(s)": [2.08], "O7–Mo(s)": [2.02]}, "own_bonds_Å": {"Mo1–Cl2": 2.44, "Mo1–N3": 1.87, "N3–H4": 1.03, "O5–H6": 0.98, "Mo1–O7": 1.83}, "bader_charge_e": -1.59, "bader_charges_e": {"Mo1": 1.32, "Cl2": -0.6, "N3": -1.12, "H4": 0.37, "O5": -1.12, "H6": 0.52, "O7": -0.97}, "work_function_eV": {"clean": 4.15, "with_it": 4.18}, "d_band_centre_of_the_bonded_atoms_when_clean_eV": -0.3, "largest_move_of_a_slab_atom_Å": 0.28, "wavenumbers_cm-1": "166i 90 100 118 185 201 209 233 281 304 385 425 435 503 541 690 719 734 774 3352 3596", "structure_Å": "Mo1 0.00 0.00 1.74; Cl2 -1.30 1.98 2.34; N3 -1.43 -1.20 1.80; H4 -1.58 -1.93 2.51; O5 2.49 1.87 1.50; H6 2.33 2.74 1.91; O7 1.47 -1.10 1.82; Mo(s) -1.53 -1.28 -0.21; Mo(s) 1.51 1.65 -0.32; Mo(s) -1.38 1.69 -0.19; Mo(s) 1.39 -1.32 -0.18"}}, "run_times": ["a search for a fragment's poses with the learned potential PET-MAD (115 atoms): 1,647 s on 16 vCPUs (Intel Xeon).", "a search for a step's saddles with the learned potential PET-MAD (115 atoms): 1,373 s on 16 vCPUs (AMD EPYC).", "rev-vdW-DF2 search for a saddle and its ends in our DFT code, with the learned potential PET-MAD choosing the steps (115 atoms): 1,533 s on 16 vCPUs (AMD EPYC).", "rev-vdW-DF2 relaxation of a slab in our DFT code (108 atoms): 56 s on 16 vCPUs (AMD EPYC).", "rev-vdW-DF2 single point on a slab in our DFT code, with a search for lower electronic states, 3 runs (108 to 115 atoms): 31 to 1,487 s each on 16 vCPUs (AMD EPYC, Intel Xeon).", "r²SCAN+rVV10 single point on a slab in our DFT code, with a search for lower electronic states, 2 runs (108 to 115 atoms): 227 to 763 s each on 16 vCPUs (AMD EPYC, Intel Xeon).", "optB88-vdW single point on a slab in our DFT code, with a search for lower electronic states, 2 runs (108 to 115 atoms): 90 to 95 s each on 16 vCPUs (AMD EPYC, Intel Xeon).", "RPBE single point on a slab in our DFT code, with a search for lower electronic states, 2 runs (108 to 115 atoms): 122 to 147 s each on 16 vCPUs (Intel Xeon).", "searches for saddles and their ends with a learned potential, and not DFT (115 atoms): 25 s on one shared H100.", "rev-vdW-DF2 force constants of an adsorbate by finite differences in our DFT code, 2 runs (115 atoms): 523 to 743 s each on 16 vCPUs (AMD EPYC)."]}